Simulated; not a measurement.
{"formula": "LaCu6", "space_group": "P2_1/c", "property": "optical response and colour of a metal", "method": {"name": "r²SCAN", "program": "dft", "known_error": "In our tests on 21 metals, its reflectance near 633 nm missed the measured one by 4 percentage points in the median, but by 19 to 28 in copper, TiN and AuAl₂, and in an earlier test by 38 in VN."}, "notes": ["The spectrum is that of independent particles, without local fields or spin–orbit coupling. The free electrons' damping isn't calculated, but taken as 0.1 eV. The transitions between bands are smeared by 0.1 eV, and their lifetimes, which would smooth peaks and dips, are left out.", "A reflectance is a flat surface's at normal incidence, and the colour is that of its mirror reflection in daylight. They and ε are means over polarisations. The film is free-standing and has that mean ε, and the sunlight is AM1.5G. The sphere is far smaller than the wavelength, and a value for a range is a mean over photon energy.", "r²SCAN puts the filled d bands of Cu too high, so any transitions from them begin too low, in a true metal by some tenths of an eV. r²SCAN misplaces the f levels of La, so the transitions from or to them are unreliable.", "The lowest plasmon is taken as the first energy at which ε₁ rises through zero with an ε₂ under 2, or under 5 if that zero is sharp. The strongest peak of energy loss can lie far higher. Over 8 eV ε₁ often grazes zero, so the plasmon can be many eV wide, and another zero could have counted. Its energy hasn't been tested against measurement."], "values": {"unscreened_plasma_energy_of_free_electrons_eV": 3.12, "least_unscreened_plasma_energy_over_polarisations_eV": 2.7, "polarisation_of_plasmon_and_onset": "in the direction in which the crystal conducts best", "lowest_plasmon_eV": 11.79, "interband_onset_eV": null, "reflectance_percent": {"450 nm": 54, "550 nm": 58, "633 nm": 61, "650 nm": 62}, "permittivity_at_633_nm": {"ε1": -7.2, "ε2": 16}, "interband_ε2": {"0.5 eV": 108, "0.75 eV": 71, "1 eV": 48, "1.25 eV": 31, "1.5 eV": 24, "2 eV": 16, "3 eV": 11, "5 eV": 6.8}, "plasmonic_quality_−ε1/ε2_at_633_nm": 0.45, "colour_CIELAB": {"L*": 81, "a*": 1, "b*": 4, "C*": 4}, "sunlight_absorbed_by_an_opaque_piece_percent": 34, "daylight_through_a_10_nm_film_percent": 28, "width_of_hyperbolic_range_eV": 0.0, "absorption_of_a_small_sphere_in_water_um2_per_um3": {"400 to 700 nm": 19, "700 to 1350 nm": 4.4}, "mean_interband_ε2_from_800_to_2500_nm": 52}, "structure": {"cell": {"a": 5.09, "b": 10.154, "c": 8.086, "beta": 93.63}, "sites": [["La", "4e", 0.2264, 0.063, 0.2366], ["Cu", "4e", -0.0038, 0.1927, 0.57], ["Cu", "4e", 0.2528, 0.7536, 0.1817], ["Cu", "4e", 0.269, 0.1413, 0.8468], ["Cu", "4e", 0.2515, 0.5154, 0.0978], ["Cu", "4e", 0.3065, 0.5986, 0.4395], ["Cu", "4e", 0.4902, 0.1865, 0.5591]], "relaxed_in": "r²SCAN", "starting_structure": "a measured one from the Crystallography Open Database"}, "ground_state": {"method": "r²SCAN", "program": "dft", "energy_above_hull_meV_per_atom": 11, "magnetic_order": "none"}, "notes_on_the_results": {"notes": ["The free electrons' plasma energy is 3.12 eV (3.5 along b, 3.1 at 41° from a and 2.7 at 38° from c). The plasmon is given for light polarised in the direction in which the crystal conducts best. That polarisation's ε₁ first rises through zero at 9.76 eV, but with an ε₂ of 2.0 that is too damped to count as a plasmon. With such a loss a zero counts only if its width is under a fifth of its energy, and this one's width is 8.69 eV. The lowest zero that is sharp, or has little loss, is the plasmon at 11.79 eV.", "For light polarised in the direction in which the crystal conducts best, the ε₂ of the transitions between bands is already over 1 at 0.3 eV, the lowest energy that is looked at, so no onset is given. A clear window, in which it stays under 1 just above the plasmon, is looked for only where the plasmon lies under 5 eV.", "At 633 nm, depending on the polarisation, the reflectance runs from 58 to 63%, a contrast of 5 points.", "The absorption of a small sphere of it in water has no strong, clear peak between 0.5 and 5 eV, but rises to 71 μm² per μm³ by 5 eV. The sphere's plasmon needs ε₁ near −3.5 and a small ε₂."]}, "run_times": {"this_property": ["r²SCAN single point with independent-particle optics (28 atoms, 144 k-points, 72-point k-mesh for the optics, 427 bands, k·p interpolation between the k-points): 3.0 min on 16 vCPUs (AMD EPYC)."]}}